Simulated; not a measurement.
{"formula": "Sc6In3Al", "space_group": "P2_1/m", "property": "relaxed structure and formation energy", "method": {"name": "r²SCAN", "program": "dft", "known_error": "On alloys and other crystals with few anions or none in our tests, it missed measured formation enthalpies by 0.05 eV per atom and volumes by 1.5% on average. Its competing phases and elements may have used any of our builds. Put on one zero, their energies agreed within 0.13 meV per atom in nine of ten, but about one magnetic run in fifty ended in another state."}, "notes": ["A learned potential took the relaxation's first steps, and DFT finished it. No distortion of lower symmetry was looked for, except any that an order of spins or orbitals brings, so the crystal may be unstable against one.", "The hull is built from a list of measured and predicted phases of these elements, in the same method. Most of those were relaxed by a learned potential and then loosely by DFT, which in a few left the potential's cell as it was.", "In our tests the cohesive energies of 22 transition metals missed by 0.4 eV per atom on average, and a compound carries its elements' errors in proportion.", "The states at the Fermi level are averaged over about 0.1 eV.", "A label such as Sc1 counts that element's sites, in the structure's order.", "The formation energy is relative to hcp Sc (ferromagnetic in r²SCAN, unlike the real metal; the moments lower that metal by about 40 meV per Sc atom), tetragonal In and fcc Al.", "Our list of phases has no other structure of this formula, so none was compared.", "r²SCAN can give a metal moments that are too large, or that the real one lacks, and can choose the wrong order."], "structure": {"cell": {"a": 8.638, "b": 4.994, "c": 10.799, "beta": 107.89}, "sites": [["Sc", "2e", 0.044, 0.25, 0.4159], ["Sc", "2e", 0.2627, 0.25, 0.0061], ["Sc", "2e", 0.3616, 0.25, 0.3242], ["Sc", "2e", 0.4135, 0.25, 0.6224], ["Sc", "2e", 0.6504, 0.25, 0.1938], ["Sc", "2e", 0.8327, 0.25, 0.8208], ["In", "2e", 0.1269, 0.25, 0.7163], ["In", "2e", 0.7224, 0.25, 0.524], ["In", "2e", 0.9702, 0.25, 0.1159], ["Al", "2e", 0.5441, 0.25, 0.9008]], "relaxed_in": "r²SCAN", "before_relaxation": {"source": "a calculated one from the Alexandria database", "space_group": "P2_1/m", "cell": {"a": 8.638, "b": 5.005, "c": 10.856, "beta": 108.25}, "sites": [["Sc", "2e", 0.0432, 0.25, 0.4168], ["Sc", "2e", 0.2636, 0.25, 0.0079], ["Sc", "2e", 0.3606, 0.25, 0.3248], ["Sc", "2e", 0.4126, 0.25, 0.6241], ["Sc", "2e", 0.6493, 0.25, 0.1931], ["Sc", "2e", 0.8292, 0.25, 0.8234], ["In", "2e", 0.1254, 0.25, 0.7174], ["In", "2e", 0.7226, 0.25, 0.5248], ["In", "2e", 0.9707, 0.25, 0.1178], ["Al", "2e", 0.542, 0.25, 0.9027]]}}, "values": {"formation_energy_eV_per_atom": -0.437, "energy_above_hull_meV_per_atom": 56, "cohesive_energy_eV_per_atom": 3.93, "band_gap_eV": 0.0, "states_at_fermi_level_per_eV_per_atom": 0.57, "unenhanced_sommerfeld_coefficient_mJ_per_K2_per_mol_of_atoms": 1.34, "density_g_per_cm3": 4.8, "volume_Å3_per_atom": 22.17, "magnetic_order": "antiferromagnetic", "kind_of_order_is_decided_in_this_method": true, "net_moment_μB_per_formula_unit": 0.0, "dimensions_of_bonding": 3, "is_polar": false, "nearest_neighbours_Å": {"Sc–Al": 2.87, "Sc–In": 2.95, "Sc–Sc": 3.11}, "neighbours": {"Sc1": "7 In at 3.03 to 3.33 Å and 5 Sc at 3.19 to 3.51 Å", "Sc2 and Sc5": "3 Al at 2.98 to 3.01 Å, 4 In at 2.99 to 3.43 Å and 7 Sc at 3.22 to 3.64 Å", "Sc3": "8 Sc at 3.11 to 3.27 Å and 4 In (2 at 3.19, 1 at 3.20 and 1 at 3.44 Å)", "Sc4": "1 Al at 2.87 Å, 4 In (1 at 2.95, 2 at 3.00 and 1 at 3.16 Å) and 7 Sc at 3.11 to 3.60 Å [anticuboctahedron]", "Sc6": "1 Al at 2.88 Å, 5 In at 2.98 to 3.08 Å and 6 Sc at 3.14 to 3.64 Å", "In1": "8 Sc at 2.95 to 3.12 Å and 3 In (2 at 3.34 and 1 at 3.47 Å)", "In2": "11 Sc at 3.00 to 3.43 Å and 1 In at 3.47 Å [anticuboctahedron]", "In3": "9 Sc at 2.98 to 3.44 Å and 2 In at 3.34 Å", "Al": "8 Sc at 2.87 to 3.01 Å [cube]"}, "shortest_distances_of_other_pairs_Å": {"Al–Al": 3.52, "In–Al": 3.54}, "lowest_mixture_of_other_formulas": [{"formula": "Sc2In", "space_group": "P6_3/mmc", "share_of_atoms": 0.75, "formation_energy_eV_per_atom": -0.477, "structure_is_from": "the Materials Project"}, {"formula": "ScAl2", "space_group": "Fd-3m", "share_of_atoms": 0.15, "formation_energy_eV_per_atom": -0.53, "structure_is_from": "the Materials Project"}, {"formula": "ScIn", "space_group": "P4/mmm", "share_of_atoms": 0.1, "formation_energy_eV_per_atom": -0.556, "structure_is_from": "the Materials Project"}], "energy_above_that_mixture_meV_per_atom": 56}, "run_times": {"relaxation_and_ground_state": ["The learned potential PET-MAD, first guess at the structure, which DFT may not use (20 atoms): 19 s on 4 vCPUs (AMD EPYC).", "r²SCAN single point (20 atoms, 24 k-points, spin-polarised): 39 s on 4 vCPUs (Intel Xeon).", "r²SCAN single point, 39 runs: from 16 s (20 atoms, 96 k-points, light settings) to 7.0 min (40 atoms, 60 k-points, spin-polarised, light settings) on 16 vCPUs, summing to 68 min.", "r²SCAN relaxation (20 atoms, 96 k-points, spin-polarised, 6 steps): 86 s on 16 vCPUs (Intel Xeon).", "r²SCAN single point, 7 runs (spin-polarised, light settings): from 2.4 min (40 atoms, 48 k-points) to 11 min (40 atoms, 60 k-points) on 16 vCPUs (Intel Xeon), summing to 37 min.", "r²SCAN single point with band energies (40 atoms, 100 k-points, bands at 101 k-points, spin-polarised): 4.7 min on 16 vCPUs (Intel Xeon).", "Together these used 30 vCPU-hours."]}}